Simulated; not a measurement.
{"formula": "FeTa2S4", "space_group": "P-3m1", "property": "magnetocrystalline anisotropy and orbital moments", "method": {"name": "r²SCAN with spin–orbit coupling, in the projected form, by second variation, summed by tetrahedra", "program": "dft", "known_error": "On 20 ferromagnetic metals in our tests, given their measured structures and orders, it had the measured easy direction for 16 and the anisotropy constant within a factor of two for 10, but another order can reverse its sign. r²SCAN has no unique form for spins that can tilt. On 60 random magnets with small cells, in the DFT code but with smearing, older PAW data and coarser k-meshes, the spin–orbit part in its multicollinear form, which we trust less, differed from the projected form's by a median of 21%, and had the other sign for 6. In the projected form, second variation came within 10% of self-consistent runs for 56 of the 58 of those that had both."}, "notes": ["These values belong to the calculated collinear order, which may well not be the real one, and another order would have others.", "With so heavy an element, second variation can be a third off a self-consistent result.", "The anisotropy is for 0 K, and includes the dipolar energy. We haven't tested the orbital moments against measurements.", "An element's sites are numbered as they come in the structure.", "The remaining notes are on the crystal's structure and ground state.", "Without a U, r²SCAN+rVV10 can turn an insulating sulfide or selenide with moments into a metal, as r²SCAN did GaV₄S₈ in our tests, though most such metals had no gap in HSE06 either.", "r²SCAN+rVV10 can give a metal moments that are too large, or that the real one lacks, and can choose the wrong order.", "r²SCAN puts the magnetic metals Cr, Fe and Co too low in energy beside many of their compounds, so this crystal's energy above the hull may be too high."], "structure": {"cell": {"a": 3.317, "c": 12.305}, "sites": [["Fe", "1a", 0, 0, 0], ["Ta", "2c", 0, 0, 0.2551], ["S", "2d", "1/3", "2/3", 0.1241], ["S", "2d", "1/3", "2/3", 0.38]], "relaxed_in": "r²SCAN+rVV10", "starting_structure": "a calculated one from the Alexandria database"}, "values": {"anisotropy_constant_MJ_per_m3": 1.46, "anisotropy_energy_meV_per_magnetic_atom": 1.1, "easy_axis": "c", "direction_is_clear_of_the_k_point_error": true, "orbital_moments_μB": {"spins along c": {"Fe": 0.103, "Ta": -0.008}, "spins along a": {"Fe": 0.065, "Ta": 0.0}}}, "ground_state": {"method": "r²SCAN+rVV10", "program": "dft", "energy_above_hull_meV_per_atom": 87, "magnetic_order": "antiferromagnetic"}, "notes_on_the_results": {"notes": ["In the calculated order, spins are parallel out to 11.96 Å, and opposed in all of the Fe–Fe pairs at 12.30 Å and in all at 12.74 Å. The real crystal's pattern can be another.", "Spin–orbit coupling is added to the collinear state by second variation. In r²SCAN the spin moments within atomic spheres are Fe ±3.07, S1 ±0.08 μB.", "The easy axis is c. Spins at right angles to it, along a, cost 1.07 meV per magnetic atom more, so K = 1.46 MJ/m³, to within about 0.06 from the k-points and how they are summed.", "In meV per magnetic atom, the energy along a less that along c is made of +1.18 from spin–orbit coupling in second variation with smearing, +0.01 from removing the smearing and −0.12 from the dipolar fields between the atoms (without a sample's shape). Half the change in each element's spin–orbit energy is Fe +0.51, Ta +0.69, S −0.02. That splits what two elements cause together equally between them, and would add up to the first part if second order were exact.", "Orbital moments are means over a site's atoms, projected on orthogonalised (Löwdin) atomic orbitals, in second variation, and positive where parallel to the atom's spin.", "The dipolar part is summed over the spin density of the run without spin–orbit coupling. It leaves out each atom's field on itself, taking an atom to be all the points that lie nearest to it.", "In its projected form, r²SCAN sees the spin density only along the direction that is being tested, so a tilt of the spins away from that direction has no exchange field.", "The finest k-mesh has 6,075 points. The directions' energies are summed on it by tetrahedra, which have no smearing but converge more slowly with the k-mesh. The density, the spin and orbital moments and the elements' shares have a Gaussian smearing of 0.1 eV. The PAW data and the cutoff, of 561 eV, are the defaults of the DFT code."]}, "run_times": {"this_property": ["r²SCAN single point (14 atoms, 225 k-points, spin-polarised): 22 s on 4 vCPUs (Intel Xeon).", "NumPy and SciPy, dipolar sum over the spin density: 8 s on 4 vCPUs (Intel Xeon).", "r²SCAN single point with force-theorem magnetic anisotropy, continued from the converged state, 2 runs (14 atoms, 225 k-points, spin-polarised): 4.4 min (1,800-point k-mesh for the non-self-consistent bands) and 9.6 min (6,075-point k-mesh for the non-self-consistent bands) on 4 vCPUs (Intel Xeon).", "Together these used 58 vCPU-minutes."]}}